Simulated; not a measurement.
{"formula": "YAgNpS4", "space_group": "Imma", "property": "Bader charges", "method": {"name": "r²SCAN+rVV10, with Bader's analysis of the density", "program": "our DFT code", "known_error": "In our tests on over 100 crystals, our DFT code's and VASP's mean charges of an element differed by 0.01 e in the median, and by about 0.3 e at most, in perchlorates, where our DFT code's match a calculation with all the electrons."}, "notes": ["Sites are numbered by element in the order of the structure's list, and are given only where an element's atoms differ by 0.05 e or more.", "A Bader charge is not an oxidation state: in a salt it's usually smaller, and in an alloy it also counts how the atoms share the space.", "Our own script averages the atoms' charges, and gives any maximum of the density on a bond between two like atoms of a non-metal or metalloid to those atoms.", "The values leave out spin–orbit coupling.", "The remaining notes are on the crystal's structure and ground state.", "A partly filled 5f shell has several states in r²SCAN, and a calculation can end in one that is up to 0.1 eV per atom above the lowest, with another gap and another ranking of the magnetic orders.", "The ground state's moments on neptunium are the spins alone, without the orbital moments that spin–orbit coupling brings. The real moments on neptunium, and their order, may be quite different, or they may vanish.", "r²SCAN puts the filled 5f levels of neptunium too high and the empty ones too low, so the real gap may be much wider than r²SCAN's.", "r²SCAN+rVV10 can choose the wrong magnetic order, or give one to a crystal that really has none."], "values": {"mean_charges_e": {"Ag": 0.51, "Y": 2.02, "Np": 2.05, "S": -1.14}, "charges_of_unlike_sites_e": {"S1": -1.17, "S2": -1.11}, "mean_basin_volumes_Å3": {"Ag": 23.5, "Y": 14.3, "Np": 19.1, "S": 29.7}}, "structure": {"cell": {"a": 7.851, "b": 8.039, "c": 11.134}, "sites": [["Ag", "4e", 0, 0.25, 0.632], ["Y", "4c", 0.25, 0.25, 0.25], ["Np", "4a", 0, 0, 0], ["S", "8h", 0, 0.0153, 0.2403], ["S", "8i", 0.2332, 0.25, 0.0044]], "relaxed_in": "r²SCAN+rVV10", "starting_structure": "a calculated one from the Alexandria database"}, "ground_state": {"method": "r²SCAN+rVV10", "program": "our DFT code", "energy_above_hull_meV_per_atom": null, "magnetic_order": "antiferromagnetic"}, "notes_on_the_results": {"notes": ["The remaining notes are on the crystal's structure and ground state.", "The f electrons can settle in several states here, and a plain start needn't reach the lowest. So after a first relaxation and search of the magnetic orders, our DFT code searched for it, on coarse settings and with no symmetry imposed. The r²SCAN+rVV10 structure and order were then found again, starting from that search's orbitals. A lower state may still exist, as in a larger cell. The crystal isn't compared with competing phases, since their orbitals weren't searched in that way. The ground state wasn't run with spin–orbit coupling."]}, "run_times": {"this_property": ["Our DFT code, r²SCAN+rVV10 single point with Bader charges (28 atoms, 64 k-points, spin-polarised): 36 min on 4 vCPUs (Intel Xeon)."]}}